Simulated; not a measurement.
{"formula": "Mg14NiMnO16", "space_group": "Pmmm", "property": "band gap and magnetic moments under pressure", "method": {"name": "r²SCAN+U (U = 2.4 eV on Ni and 1.7 eV on Mn), from cells of slightly less and more volume with the shape and atoms relaxed, at 0 K", "program": "dft", "known_error": "In our tests of r²SCAN on nine mostly stiff crystals without moments, the gap's dE/d ln V was on average 1.0 eV from the measured one and its dE/dP 7 meV per GPa, though a soft crystal's error per GPa can be many times that, and those tests say nothing of a magnet's slopes."}, "notes": ["The remaining notes are on the crystal's structure and ground state.", "In our tests on oxides, the gap in r²SCAN with a U missed measured ones by 0.5 eV on average, and was about as often too wide as too narrow.", "r²SCAN+U can choose the wrong magnetic order, or give one to a crystal that really has none."], "caution": "The crystal's structure or ground state is in some doubt; see the notes after the results.", "structure": {"cell": {"a": 4.22, "b": 8.442, "c": 8.441}, "sites": [["Mg", "1a", 0, 0, 0], ["Mg", "1e", 0, 0.5, 0], ["Mg", "2o", 0.5, 0.2495, 0], ["Mg", "2p", 0.5, 0.2467, 0.5], ["Mg", "2s", 0.5, 0, 0.2511], ["Mg", "2t", 0.5, 0.5, 0.2481], ["Mg", "4u", 0, 0.2483, 0.2497], ["Ni", "1c", 0, 0, 0.5], ["Mn", "1g", 0, 0.5, 0.5], ["O", "1b", 0.5, 0, 0], ["O", "1d", 0.5, 0, 0.5], ["O", "1f", 0.5, 0.5, 0], ["O", "1h", 0.5, 0.5, 0.5], ["O", "2m", 0, 0.2488, 0], ["O", "2n", 0, 0.2444, 0.5], ["O", "2q", 0, 0, 0.248], ["O", "2r", 0, 0.5, 0.2431], ["O", "4v", 0.5, 0.25, 0.2508]], "relaxed_in": "r²SCAN+U (U = 2.4 eV on Ni and 1.7 eV on Mn)", "starting_structure": "a calculated one from the Materials Project"}, "values": {"gap_slope_with_pressure_meV_per_GPa": -7.7, "gap_slope_with_log_volume_eV": 1.3, "least_direct_gap_slope_with_log_volume_eV": null, "log_moment_slope_with_log_volume": 0.09, "hydrostatic_bulk_modulus_GPa": 169}, "ground_state": {"method": "r²SCAN+U", "program": "dft", "energy_above_hull_meV_per_atom": 7, "band_gap_eV": 2.82, "magnetic_order": "antiferromagnetic"}, "notes_on_the_results": {"notes": ["With 2% less and more volume (steps of 0.02 in ln V), and the shape and atoms relaxed, in the same magnetic order, the pressure changes by +3.51 and −3.24 GPa, which is a bulk modulus of 169 GPa. Each 1% of volume changes a by 0.33%, b by 0.33% and c by 0.33%.", "The r²SCAN+U gap changes by −27 meV when squeezed and by +25 meV when stretched, so dE/d ln V is 1.30 eV and dE/dP is −7.7 meV per GPa.", "The least direct gap is given no slope, since the cell folds the bands of a smaller one.", "The integral of the spin density's size, which is 0.21 μB per atom, changes by −0.18% when squeezed and by +0.17% when stretched, so d ln m/d ln V is 0.09.", "The remaining notes are on the crystal's structure and ground state.", "The lowest calculated mixture of competing phases rests on the fitted energy of Ni, with which that metal's compounds are usually off by 0.1 eV for each of its atoms, and seldom by over 0.3. Alloys and other metal-rich compounds of Ni are left out in r²SCAN+U, and one of them might lower the mixture."]}, "run_times": {"this_property": ["r²SCAN+U relaxation in a fixed cell, 6 runs (64 atoms, 96 k-points, spin-polarised): from 45 s (3 steps) to 1.9 min (2 steps) on 16 vCPUs, summing to 7.0 min.", "r²SCAN+U single point with band energies, 3 runs (64 atoms, 96 k-points, bands at 41 k-points, spin-polarised): 63 to 87 s each on 16 vCPUs, summing to 3.7 min.", "Together these used 2.9 vCPU-hours."]}}